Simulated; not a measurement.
{"formula": "BaRh2Ge2", "space_group": "Fddd", "property": "optical response and colour of a metal", "method": {"name": "r²SCAN", "program": "dft", "known_error": "In our tests on 21 metals, its reflectance near 633 nm missed the measured one by 4 percentage points in the median, but by 19 to 28 in copper, TiN and AuAl₂, and in an earlier test by 38 in VN."}, "notes": ["The spectrum is that of independent particles, without local fields or spin–orbit coupling. The free electrons' damping isn't calculated, but taken as 0.1 eV. The transitions between bands are smeared by 0.1 eV, and their lifetimes, which would smooth peaks and dips, are left out.", "A reflectance is a flat surface's at normal incidence, and the colour is that of its mirror reflection in daylight. They and ε are means over polarisations. The film is free-standing and has that mean ε, and the sunlight is AM1.5G. The sphere is far smaller than the wavelength, and a value for a range is a mean over photon energy.", "The lowest plasmon is taken as the first energy at which ε₁ rises through zero with an ε₂ under 2, or under 5 if that zero is sharp. The strongest peak of energy loss can lie far higher. Over 8 eV ε₁ often grazes zero, so the plasmon can be many eV wide, and another zero could have counted. Its energy hasn't been tested against measurement."], "caution": "The crystal's structure or ground state is in some doubt; see the notes after the results.", "values": {"unscreened_plasma_energy_of_free_electrons_eV": 3.11, "least_unscreened_plasma_energy_over_polarisations_eV": 2.51, "polarisation_of_plasmon_and_onset": "along a", "lowest_plasmon_eV": 12.11, "interband_onset_eV": null, "reflectance_percent": {"450 nm": 38, "550 nm": 38, "633 nm": 42, "650 nm": 42}, "permittivity_at_633_nm": {"ε1": 1.3, "ε2": 12}, "interband_ε2": {"0.5 eV": 50, "0.75 eV": 38, "1 eV": 18, "1.25 eV": 18, "1.5 eV": 13, "2 eV": 12, "3 eV": 8.8, "5 eV": 6.4}, "colour_CIELAB": {"L*": 69, "a*": 3, "b*": 1, "C*": 3}, "sunlight_absorbed_by_an_opaque_piece_percent": 51, "daylight_through_a_10_nm_film_percent": 41, "width_of_hyperbolic_range_eV": 0.0, "absorption_of_a_small_sphere_in_water_um2_per_um3": {"400 to 700 nm": 21, "700 to 1350 nm": 10}, "mean_interband_ε2_from_800_to_2500_nm": 26}, "structure": {"origin_choice": 2, "cell": {"a": 6.578, "b": 10.754, "c": 12.347}, "sites": [["Ba", "8a", 0.125, 0.125, 0.125], ["Rh", "16g", 0.125, 0.125, 0.5043], ["Ge", "16f", 0.125, 0.4459, 0.125]], "relaxed_in": "r²SCAN", "starting_structure": "a calculated one from the Alexandria database"}, "ground_state": {"method": "r²SCAN", "program": "dft", "energy_above_hull_meV_per_atom": 51, "magnetic_order": "none"}, "notes_on_the_results": {"notes": ["The free electrons' plasma energy is 3.11 eV (3.5 along a, 3.2 along b and 2.5 along c). The plasmon is given for light polarised along a, where the crystal conducts best. That polarisation's ε₁ first rises through zero at 1.81 eV, but with an ε₂ of 8.4 that is too damped to count as a plasmon. The lowest zero that is sharp, or has little loss, is the plasmon at 12.11 eV.", "For light polarised along a, the ε₂ of the transitions between bands is already over 1 at 0.3 eV, the lowest energy that is looked at, so no onset is given. A clear window, in which it stays under 1 just above the plasmon, is looked for only where the plasmon lies under 5 eV.", "At 633 nm, by axis, ε is 0.62 + 8.2i along a, 1.4 + 9.3i along b and 1.9 + 19i along c. Depending on the polarisation, it reflects 37% along a, 38% along b and 51% along c, a contrast of 13 points by the unrounded values.", "Between 0.5 and 5 eV, a small sphere of it in water absorbs with its most prominent peak at 1.69 eV, where its cross-section for each volume is 18 μm² per μm³ and ε is −2.1 + 7.1i for the polarisation that absorbs most. By 5 eV that cross-section has risen further, to 52. The sphere's plasmon needs ε₁ near −3.5 and a small ε₂.", "From 2.09 eV to 3.06 eV, ε₁ is negative for one polarisation and positive for another, and that is the widest of several such stretches. But to count as hyperbolic it has to be larger in size than ε₂ in both, and no such range is 0.05 eV wide. Within that stretch it comes nearest at 2.64 eV, where ε is 1.5 + 7.9i along a, 5.9 + 9.2i along b and −2.1 + 11i along c.", "The remaining notes are on the crystal's structure and ground state.", "The crystal lies 51 meV per atom above another structure of this formula, one from the Materials Project in space group I4/mmm."]}, "run_times": {"this_property": ["r²SCAN single point with independent-particle optics (10 atoms, 256 k-points, 166 bands, k·p interpolation between the k-points): 3.5 min on 4 vCPUs (Intel Xeon)."]}}